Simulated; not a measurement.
{"formula": "NaMg2V3O10", "space_group": "P-1", "property": "elastic stiffness", "method": {"name": "r²SCAN, from the stresses under strains of about 1% with the atoms relaxed, at 0 K", "program": "dft", "known_error": "In our tests of r²SCAN on semiconductors and insulators without moments, the bulk modulus was typically 6% from the measured one (167 crystals), and the shear modulus 4%, mostly too high (57)."}, "notes": ["The constants are the independent ones, in Voigt's notation, with x along a and y in the plane of a and b.", "The first three moduli are a polycrystal's, as Hill's means of Reuss's and Voigt's bounds, and they give the sound speeds and the Debye temperature. The hydrostatic bulk modulus is a single crystal's, in the limit of zero pressure. The minimum conductivity is Cahill's estimate of what vibrations alone would carry in the same solid fully disordered, at high temperature, and isn't the crystal's.", "An elastically stable crystal can still have unstable vibrations.", "The remaining notes are on the crystal's structure and ground state.", "In a chromate or an alkali metal's vanadate, the gap in r²SCAN can be too wide, as four were by 15 to 23% in our tests."], "structure": {"cell": {"a": 6.735, "b": 6.76, "c": 9.597, "alpha": 104.83, "beta": 100.33, "gamma": 101.78}, "sites": [["Na", "2i", 0.1447, 0.0206, 0.3678], ["Mg", "2i", 0.2559, 0.4302, 0.7049], ["Mg", "2i", 0.2915, 0.8159, 0.9819], ["V", "2i", 0.2685, 0.3375, 0.0455], ["V", "2i", 0.2729, 0.5727, 0.3861], ["V", "2i", 0.3866, 0.9508, 0.6906], ["O", "2i", 0.0224, 0.2406, 0.0411], ["O", "2i", 0.0582, 0.6345, 0.322], ["O", "2i", 0.2231, 0.3963, 0.4764], ["O", "2i", 0.2267, 0.105, 0.6531], ["O", "2i", 0.2734, 0.7568, 0.7558], ["O", "2i", 0.2871, 0.4964, 0.9333], ["O", "2i", 0.371, 0.1318, 0.9871], ["O", "2i", 0.372, 0.9117, 0.2094], ["O", "2i", 0.4038, 0.481, 0.2429], ["O", "2i", 0.4339, 0.8068, 0.5189]], "relaxed_in": "r²SCAN", "starting_structure": "a measured one from the Crystallography Open Database"}, "values": {"bulk_modulus_GPa": 78.0, "shear_modulus_GPa": 38.8, "young_modulus_GPa": 99.7, "poisson_ratio": 0.29, "elastically_stable": true, "elastic_constants_GPa": {"C11": 142, "C12": 47.3, "C13": 49.3, "C22": 160, "C23": 41.8, "C33": 134, "C44": 33.2, "C55": 34.3, "C66": 33.0, "C14": 3.2, "C15": -4.5, "C16": -5.7, "C24": 3.0, "C25": -4.8, "C26": -14.4, "C34": 2.7, "C35": -6.9, "C36": -0.4, "C45": 0.1, "C46": -3.2, "C56": -1.1}, "density_g_per_cm3": 3.18, "hydrostatic_bulk_modulus_GPa": 76.6, "bulk_modulus_bounds_GPa": [76.6, 79.3], "shear_modulus_bounds_GPa": [37.5, 40.0], "universal_anisotropy_index": 0.37, "bulk_over_shear_modulus": 2.01, "young_moduli_along_x_y_z_GPa": [117, 134, 112], "linear_compressibilities_along_x_y_z_per_TPa": [4.21, 4.06, 4.78], "longitudinal_sound_speed_km_per_s": 6.38, "transverse_sound_speed_km_per_s": 3.49, "mean_sound_speed_km_per_s": 3.89, "debye_temperature_K": 499, "minimum_lattice_thermal_conductivity_W_per_m_K": 1.4}, "ground_state": {"method": "r²SCAN", "program": "dft", "energy_above_hull_meV_per_atom": 0, "magnetic_order": "none"}, "run_times": {"this_property": ["r²SCAN relaxation in a fixed cell for the elastic constants, 13 runs (32 atoms, 60 k-points): from 35 s (2 steps) to 98 s (6 steps) on 16 vCPUs (Intel Xeon), summing to 13 min."]}}